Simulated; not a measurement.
{"subject": "Segregation of Si in place of Mo to the coincidence interface of tetragonal MoSi2(110) with O-terminated α-quartz SiO2(0001)", "series": ["Guests in place of Mo at the coincidence interface of tetragonal MoSi2(110) with O-terminated α-quartz SiO2(0001), in which the guest changes", "Si in place of Mo at the interfaces of MoSi2 (C11b), in which the other material or the faces that meet changes"], "method": "Plane-wave PAW r²SCAN, at a cutoff of 540 eV, with no spin–orbit coupling, zero-point energy or entropy. The periodic cell has 260 sites and one guest for every 1.59 nm² of the interface, 13.6 Å from its images. Its size is fixed, and its second interface, whose atoms are held, is 11.6 Å away across the MoSi2. The learned potential PET-MAD proposed forms at the interface from 53 starts. r²SCAN relaxed 5 of those forms, mostly the likeliest to be lowest. The perfect crystal, in a cell of 81 sites, was searched likewise. A guest beside a vacancy wasn't tried, and a large one may lie lower there. Nor was it tried on the sites of the SiO2 or inside that, where it may lie lower. Relaxations ran to 0.015 eV/Å, looser than the program's default, on 2 k-points with a Gaussian smearing of 0.25 eV. Each energy is a single point on 16 k-points, at a smearing of 0.15 eV, with a search for lower electronic states, extrapolated to no smearing. In those the program solves a few k-points and interpolates to the rest, which isn't its default, and the search's trials take a coarser mesh. The other cells' meshes are about as dense. The other methods are such single points on r²SCAN's lowest structures, scaled to their own volume of MoSi2: PBEsol (510 eV, lengths × 0.9978) and RPBE (510 eV, lengths × 1.0101). Neighbours are an element's atoms up to 1.25 times as far as its nearest. A segregation energy is a form's energy less that of the guest's lowest form in the perfect crystal, so a negative one means that the interface binds it. The perfect crystal's lowest form was also relaxed in r²SCAN in a cell of 432 sites. That changes its lowest energy by -0.42 eV in r²SCAN, -0.34 eV in PBEsol and -0.31 eV in RPBE, and the segregation energies count from there. Whether the guest would dissolve or precipitate isn't tested.", "known_errors": "In our tests on 6 cases at interfaces, twice the area moved the lowest segregation energy by 0.04 eV on average (8% of the mean size, and at most 0.11 eV), and the change in the work of separation by 0.07 eV on average (8% of the mean size, and at most 0.18 eV). Harder searches on other potentials found a form over 0.05 eV lower, in the bulk or at the interface, in none of 20 random cases, and on the faces in 4 of 20. None of those tests had a compound wire or SiO2. In MoSi2 and WSi2 a defect's energy can converge slowly with the cell's size. So a weak binding's sign may differ at a lower coverage. ", "lab_check": "Too few measurements could be compared to pass or fail our segregation energies at interfaces. Against the only one, a loosely measured enthalpy at Al's interface with Al₂O₃, r²SCAN bound the guest too weakly, by 57% of the measured size.", "clean_interface": {"method": "r²SCAN", "surface_cells_of_wire_and_partner": [9, 7], "angle_between_their_shortest_lattice_vectors_deg": 19.0, "wire_strain_percent": 0, "partner_principal_strains_percent": [4.4, 4.0], "wire_thickness_A": 11.6, "partner_thickness_A": 11.3, "wire_atoms_in_a_full_layer": 27, "wire_atoms_added_at_the_interface": 6, "wires_outer_layers": [{"atoms": 6, "spacing_from_the_partners_first_layer_A": 0.84}, {"atoms": 27, "spacing_from_the_partners_first_layer_A": 2.99}], "pairs_across_the_interface": {"Mo-O": {"shortest_A": 1.95, "within_2.64_A": {"pairs_per_nm2": 2.5, "mean_A": 2.26}}, "Mo-Si": {"shortest_A": 3.43}, "Si-O": {"shortest_A": 1.62, "within_2.12_A": {"pairs_per_nm2": 7.5, "mean_A": 1.64}}, "Si-Si": {"shortest_A": 2.95}}, "work_of_separation_J_m2": 5.44, "parted_face": "The faces keep the interface's own arrangement or number of atoms, so they aren't both perfect.", "work_of_adhesion_against_a_perfect_face_J_m2": 4.83, "work_of_parting_one_layer_within_the_wire_J_m2": 3.98, "bonds_that_the_partners_bare_face_formed_A": {"O-O": [1.45, 1.6, 1.61, 1.61, 1.61, 1.62]}, "partner": "Every layer of it has distorted, by 0.36 to 0.96 Å.", "found_by": "learned potentials' searches over translations and the number of the wire's formula units, with the lowest forms relaxed in r²SCAN. The orientation and termination were chosen, and the interface was kept sharp.", "antisites": "The clean interface already has Mo on a site of the crystal's Si (1.3 Å from the plane). Sites here are named by their atoms in the clean cell. So a guest or vacancy in such an atom's place is really on the other sublattice, and its binding includes that antisite's removal, while the other element in its place restores the crystal's order."}, "in_the_perfect_crystal": [{"form": "in place of Mo", "r²SCAN": {"site_without_the_guest": {"neighbours": "10 Si at a mean 2.60 Å and 4 Mo at a mean 3.20 Å", "Voronoi_volume_A3": 13.3}, "guest_off_that_site_A": 0.4, "guest_to_neighbours_A": {"Si": [2.43, 2.43, 2.64, 2.64, 2.68, 2.68, 2.68, 2.69, 2.97, 2.97], "Mo": [2.92, 2.92, 3.54, 3.54]}, "guest_Voronoi_volume_A3": 13.9, "largest_move_of_the_host_A": 0.17, "guest_Bader_charge_e": 0.02}}], "at_the_interface": [{"form": "in place of Mo, 1.3 Å from the plane", "such_places_per_nm2": 0.63, "r²SCAN": {"site_without_the_guest": {"neighbours": "1 O at a mean 2.39 Å, 5 Si at a mean 2.72 Å and 4 Mo at a mean 2.75 Å", "Voronoi_volume_A3": 16.1}, "guest_off_that_site_A": 0.47, "guest_to_neighbours_A": {"Si": [2.46, 2.64, 2.66, 2.72], "Mo": [2.6, 2.6, 2.65, 2.65], "O": [3.12]}, "guest_Voronoi_volume_A3": 16.2, "largest_move_of_the_host_A": 0.3, "guest_Bader_charge_e": -0.05, "segregation_energy_eV": -6.26}}, {"form": "in place of Mo, 0.5 Å from the plane", "such_places_per_nm2": 0.63, "r²SCAN": {"site_without_the_guest": {"neighbours": "1 O at a mean 1.95 Å", "Voronoi_volume_A3": 16.2}, "guest_off_that_site_A": 0.76, "guest_to_neighbours_A": {"O": [1.67]}, "guest_Voronoi_volume_A3": 17.7, "largest_move_of_the_host_A": 0.36, "guest_Bader_charge_e": 0.78, "segregation_energy_eV": -5.75}}, {"form": "in place of Mo, 1.8 Å from the plane (the roomiest site)", "such_places_per_nm2": 0.63, "r²SCAN": {"site_without_the_guest": {"neighbours": "6 Si at a mean 2.55 Å and 4 Mo at a mean 2.94 Å", "Voronoi_volume_A3": 17.2}, "guest_off_that_site_A": 0.43, "guest_to_neighbours_A": {"Mo": [2.46, 2.49, 2.81], "Si": [2.48, 2.53, 2.56, 2.59, 3.01, 3.05]}, "guest_Voronoi_volume_A3": 17.1, "largest_move_of_the_host_A": 0.75, "guest_Bader_charge_e": -0.08, "segregation_energy_eV": -4.6}}, {"form": "in place of Mo, 1.8 Å from the plane (the tightest site)", "such_places_per_nm2": 0.63, "r²SCAN": {"site_without_the_guest": {"neighbours": "9 Si at a mean 2.57 Å and 2 Mo at a mean 3.16 Å", "Voronoi_volume_A3": 13.4}, "guest_off_that_site_A": 0.38, "guest_to_neighbours_A": {"Si": [2.45, 2.45, 2.53, 2.59, 2.62, 2.65, 2.83, 2.92], "Mo": [2.85, 3.13], "O": [3.16]}, "guest_Voronoi_volume_A3": 15.0, "largest_move_of_the_host_A": 0.72, "guest_Bader_charge_e": -0.28, "segregation_energy_eV": -2.51}}], "lowest_form": {"segregation_energy_eV": {"r²SCAN": -6.26, "PBEsol": -5.86, "RPBE": -5.71}, "agreement": "The methods agree on the sign. In r²SCAN, PBEsol and RPBE the interface binds the guest. They span 0.55 eV, or 9% of the largest."}, "cohesion": {"method": "The cell is parted between its two materials by 13 Å of vacuum, with a dipole correction, and relaxed. The change in the work of separation is the guest's energy on the faces less that in its lowest form at the interface (Rice and Wang's measure), so a positive one strengthens it and a negative one embrittles it. This is ideal brittle parting, with no plasticity, and it matters only as far as the guest gathers there. r²SCAN relaxed 2 of the potential's forms on the faces. The two materials stay joined at the cell's second interface.", "lab_check": "This sort missed its lab check, of the sign of a guest's effect on adhesion. With the guest in the lowest form that counted on either face, r²SCAN (in some cases r²SCAN+rVV10) had the right sign in 12 of 13 cases where it lowers a measured adhesion, and in 6 of 11 where it raises one (3 of 11 before we found values on oxides' faces unsound, and stopped counting them). With the guest kept on the wire's face those were 9 of 13 and 9 of 11. Most of the measurements are loose, and a bare face can be far more reactive than a real one.", "doubts": ["The bare oxygen-rich face is far more reactive than a real one, and the lowest way of pairing its oxygens wasn't searched for.", "Some of these results are doubtful; see the notes after them."], "with_the_guest_on_the_face_of_the_wire": {"form": "in place of Mo, 1.9 Å beneath the outermost plane of the face of MoSi2, though open to the vacuum", "r²SCAN": {"site_without_the_guest": {"neighbours": "4 Si at a mean 2.66 Å and 4 Mo at a mean 2.75 Å"}, "guest_off_that_site_A": 0.47, "guest_to_neighbours_A": {"Si": [2.46, 2.51, 2.53, 2.64], "Mo": [2.57, 2.59, 2.6, 2.77]}, "largest_move_of_the_host_A": 0.29, "guest_Bader_charge_e": -0.15, "segregation_energy_eV": -7.09}, "change_in_work_of_separation_eV_per_guest": {"r²SCAN": -0.84, "PBEsol": -0.76, "RPBE": -0.67}, "at_this_coverage": {"r²SCAN": {"J_m2": -0.08, "percent_of_the_clean_work": -1.6}}, "agreement": "The methods agree on the sign. In r²SCAN, PBEsol and RPBE it lowers the work of this parting, which may not be the easiest. They span 0.17 eV, or 20% of the largest."}, "with_the_guest_on_the_face_of_the_other_material": "No value is given. That parting may be the easier one.", "notes_on_the_results": {"doubts": ["The host's moves on the faces count from a stored cell, which moves by up to 0.2 Å with no guest.", "In r²SCAN, PBEsol and RPBE, on the faces, the cell without the guest is magnetic, and the guest can change its moments.", "The clean MoSi2 parts more easily within itself, so this isn't where the joint would break, and its own atoms may also gain by staying on the other face.", "So its faces are metastable, and the value of a guest that disturbs them is unsure by up to about 2.0 eV."]}}, "structure": {"about": "The lowest form at the interface, relaxed in r²SCAN, in Å, from the guest outwards. The interface is normal to z.", "cell": [[13.552, 0.0, 0.0], [6.744, 11.755, 0.0], [-0.234, 0.089, 22.927]], "atoms": "Si 0.00 0.00 0.00; Si 2.15 1.19 -0.02; Mo 1.07 0.58 -2.30; Mo -0.05 2.60 -0.10; Si -1.20 -0.69 -2.25; Mo -2.33 -1.27 -0.04; Mo 2.25 -1.41 -0.05; Si -0.09 -2.66 0.00; Si -2.38 1.33 -0.02; Si -2.13 -0.43 2.20; O -0.70 -0.32 3.02; Si -1.18 1.92 -2.24; Si 1.08 -2.02 -2.26; Si 2.38 -2.35 2.17; Si 1.03 3.21 -2.26; O 1.04 -2.41 3.13; Si 3.33 -0.73 -2.27; Si 0.28 -1.23 3.95; Mo -1.19 -3.30 -2.27; Mo -3.46 0.63 -2.27; O -3.12 0.51 3.08; Si 2.13 3.89 -0.06; Si 3.31 1.89 -2.27; Si -2.26 -3.86 0.02; Si -2.23 3.89 0.00; Si 4.50 -0.10 -0.01; Si -0.06 -0.05 -4.52; Si -3.45 -1.98 -2.27; Si -4.59 0.01 0.00; Si 2.25 -4.01 -0.02; O 2.35 2.65 2.96; O 1.45 -0.30 4.58; Si 3.70 2.22 2.15; Mo 4.38 2.53 -0.10; Si 2.20 1.23 -4.52; Mo -0.07 2.56 -4.51; Mo 2.20 -1.37 -4.52; Mo -0.07 5.11 1.04; Mo -1.21 4.54 -2.28; Mo 3.34 -3.34 -2.27; Mo -2.32 -1.36 -4.50; Si 4.50 -2.70 -0.07; Si -3.46 3.23 -2.28; Si -2.34 1.25 -4.54; Si 1.07 -4.63 -2.26; Si -0.07 -2.67 -4.54; Si -4.56 -2.64 -0.03; Mo -0.08 -5.27 -0.12; Mo -4.65 2.61 -0.05; O 0.46 4.59 2.84; Si 1.35 3.63 3.79; O -0.68 -1.91 5.05; O 0.36 2.74 4.71; O 4.39 1.08 3.07; O 3.47 -3.24 3.00; Si -3.56 1.63 4.17; O -2.26 2.25 4.87; Mo 3.30 4.52 -2.29; Mo 5.58 0.59 -2.30; Si -5.71 -0.70 -2.27; Si -3.45 -4.63 -2.23; Si 2.66 -0.45 5.66; O -4.40 2.86 3.51; Si 1.04 5.82 -2.22; Si -0.92 2.59 5.69; Si 2.20 3.88 -4.53; O -5.18 -2.15 3.03; Si 4.46 -0.05 -4.55; O -3.39 -2.17 4.95; Si 5.60 -2.02 -2.30; Si -2.31 3.88 -4.54; O -3.48 -4.22 3.39; Si 2.22 -3.97 -4.56; Si -2.32 -3.96 -4.52; Si -3.16 -5.19 2.12; Si -4.57 -0.04 -4.56; O 4.15 -0.54 5.03; Si -2.06 -2.08 5.88; Si 5.24 0.18 4.09; Si 6.63 1.23 0.01; Si 4.46 5.07 -0.10; Si -4.41 -3.10 4.10; Si 5.56 3.20 -2.32; Mo 1.08 0.59 -6.74; Mo 4.43 2.58 -4.54; Si -0.09 5.18 -4.53; Si -1.24 -0.72 -6.73; O -0.65 1.37 6.72; Si 4.44 -2.68 -4.57; Mo -4.46 -5.31 0.05; Mo -4.59 2.56 -4.52; O 2.36 4.48 4.75; Mo -0.05 -5.28 -4.52; Mo -6.81 -1.38 -0.09; Mo -5.69 -3.33 -2.27; O -4.58 0.93 5.20; Si -4.59 -2.67 -4.56; Si -6.47 -1.55 2.24; O 6.11 -1.00 3.42; O 2.44 -1.82 6.45; Si 1.09 -2.02 -6.77; O 2.62 0.83 6.62; O 0.33 -5.77 4.31; Si -1.22 1.90 -6.86; O -2.23 -0.78 6.84; Si 1.04 3.09 -6.68; O 1.48 -4.26 6.08; O 3.01 -5.50 4.28; Mo -3.45 0.59 -6.74; Mo -1.18 -3.31 -6.74; Si 3.29 -0.73 -6.81; O -1.17 3.97 6.49; Si 6.65 3.88 -0.11; O -1.90 -3.45 6.70; Si -1.43 0.33 7.70; Si 1.68 -5.61 5.22; Si -6.72 -4.06 0.01; Si 3.33 1.90 -6.86; Si -3.42 -1.99 -6.83; O 5.03 4.21 4.57; O 6.29 1.17 4.80; Si 3.76 4.43 5.57; Si 2.04 -3.19 7.15; O 5.04 5.87 2.58; Si 4.42 5.17 -4.56; Si 6.71 1.25 -4.52; Mo -1.19 4.49 -6.76; Si -3.49 3.17 -6.74; Mo 3.34 -3.31 -6.81; O 3.80 3.21 6.62; Mo -6.84 -1.37 -4.53; Si 1.08 -4.65 -6.82; Mo -4.57 -5.29 -4.55; Si 7.83 1.91 -2.25; O -5.54 -3.83 4.97; Si 5.58 5.84 -2.28; O 6.92 3.92 2.75; Si 3.26 1.98 7.53; Si -6.04 1.09 5.87; Si 6.02 5.01 3.57; O -0.31 -0.43 8.60; O 0.88 -2.85 8.23; Mo 5.57 0.61 -6.73; Si -0.09 -0.06 -8.79; Mo 3.32 4.50 -6.86; Si -5.71 -0.68 -6.83; Si -3.46 -4.61 -6.85; O -2.52 1.19 8.55; Si 6.71 3.87 -4.56; Si 5.60 -2.01 -6.81; O 2.05 2.50 8.44; Si -6.83 -3.97 -4.54; Si -0.73 5.20 7.44; Si 8.27 3.17 2.18; Si -2.55 -4.75 7.38; O -6.29 -0.23 6.74; O 3.39 -3.80 7.79; Si -0.03 -2.76 -8.89; Mo 7.83 4.52 -2.28; Si 5.55 3.18 -6.81; Mo -0.09 2.44 -9.03; Mo 2.15 -1.34 -9.01; Mo -2.25 -1.32 -9.07; O 3.93 5.85 6.29; Mo -5.70 -3.30 -6.79; Si 0.34 -1.75 9.30; Si -7.95 -4.65 -2.21; Si 2.13 1.26 -9.29; O 4.49 1.39 8.42; O 0.44 4.66 8.43; O -4.11 3.37 8.15; Si 1.53 4.24 -8.64; Si -2.42 1.28 -9.41; Si -7.02 -4.03 5.61; O -3.97 -4.33 8.01; Si -2.48 3.88 -8.83; Si 4.55 0.00 -8.89; Si 1.22 3.56 9.33; O -1.49 -5.29 8.47; Si -3.44 2.36 9.22; O 5.50 -1.09 8.42; O -7.37 -2.68 6.45; O -5.53 -2.14 8.25; Si -6.82 -1.56 7.47; O -2.03 5.72 8.25; O -8.17 -4.27 4.50; Si 8.90 5.19 -0.01; O 7.46 2.46 6.72; Si 2.16 -4.08 -9.25; Mo -0.05 -5.30 -8.93; O 1.64 -1.32 10.17; Si -4.55 -2.66 -8.96; Mo -4.63 2.53 -8.97; Mo 4.47 2.49 -9.11; Mo -9.04 -5.27 0.04; O -0.79 -2.47 10.19; O 0.13 2.68 10.16; Si -4.57 -0.16 -9.47; Si -2.26 -3.93 -9.50; O -8.77 -5.42 2.18; Si 5.57 5.85 -6.78; O -3.39 -2.44 9.72; Si 7.85 1.89 -6.84; Si 4.47 -2.66 -9.23; Si -4.60 -3.22 9.01; Si -5.72 -5.83 -6.82; Si 5.13 0.20 9.33; O -6.91 -5.32 6.58; O 2.21 0.14 -10.71; O -2.46 3.23 10.19; O -1.31 1.57 -10.82; Si -9.37 -4.65 3.47; O 4.02 -0.22 10.44; O -4.64 1.70 10.06; Mo 7.81 4.51 -6.74; Si 8.96 5.17 -4.52; Mo -6.87 -1.29 -8.93; O -2.16 -1.30 -11.07; O -0.47 3.88 -10.67; O 2.29 4.31 10.28; Si -2.25 -2.47 10.88; O 3.49 -2.09 -10.67; Mo -4.61 -5.22 -9.04; Si 4.46 5.33 -9.08; Mo -9.08 -5.28 -4.54; Si -7.97 -4.63 -6.89; Si 6.70 1.33 -9.27; Si -1.17 2.89 11.10; Si 2.76 -0.82 11.21; Si 8.08 3.80 7.36; Si -0.27 5.54 -10.18; O 3.01 -5.09 9.98; O 8.51 4.87 6.22; O 6.93 4.39 8.33; O 0.39 -5.64 10.25; Si 6.73 3.90 -8.90; O 1.75 -4.16 -10.94; Si 10.11 5.83 -2.24; O 6.50 0.68 10.03; O -2.19 -3.93 -11.18; O 4.12 2.76 -11.04; O -5.56 -4.00 10.03; O -4.92 -0.32 -11.15; O 4.97 4.55 10.19; Si -6.84 -3.82 -9.37; Si 6.07 5.36 9.31; Si 1.78 -5.34 11.00; O 3.70 5.28 -10.62; Si -5.78 1.02 10.96; Si 3.67 4.25 11.12; O -8.21 -3.83 9.55; O 7.48 1.95 -10.79; Si -7.04 -4.12 10.64; O -6.95 -3.22 -11.01; Si 10.10 5.82 -6.84; Si -9.42 -4.70 8.90; Mo -9.10 -5.29 -9.01; Si 8.92 5.09 -9.30; O -7.23 -5.64 11.15; O 9.19 5.09 -10.99"}, "run_times": ["relaxations with the learned potential PET-MAD, which propose the guest's sites, 3 runs (81 to 260 atoms): 64 to 1,161 s each on 16 vCPUs (AMD EPYC).", "r²SCAN relaxation, 3 runs (81 atoms): 50 to 159 s each on 8 vCPUs (AMD EPYC).", "r²SCAN single point, with a search for lower electronic states, in the DFT code, 4 runs (81 atoms): 231 to 393 s each on 8 vCPUs (AMD EPYC).", "PBEsol stresses of the perfect crystal, for its lattice, in the DFT code (3 atoms): 20 s on 16 vCPUs (AMD EPYC).", "PBEsol single point, with a search for lower electronic states, in the DFT code, 4 runs (81 atoms): 78 to 184 s each on 8 vCPUs (AMD EPYC, Intel Xeon).", "RPBE stresses of the perfect crystal, for its lattice, in the DFT code (3 atoms): 19 s on 16 vCPUs (AMD EPYC).", "RPBE single point, with a search for lower electronic states, in the DFT code, 4 runs (81 atoms): 99 to 238 s each on 8 vCPUs (AMD EPYC).", "r²SCAN relaxation, 9 runs (260 atoms): 260 to 855 s each on 16 vCPUs (AMD EPYC, AMD EPYC 9755, Intel Xeon).", "r²SCAN single point, with a search for lower electronic states, in the DFT code, 5 runs (260 atoms): 890 to 3,473 s each on 32 vCPUs (AMD EPYC, Intel Xeon).", "PBEsol single point, with a search for lower electronic states, in the DFT code, 6 runs (260 to 432 atoms): 21 to 89 s each on one H100.", "PBEsol single point, with a search for lower electronic states, in the DFT code (260 atoms): 448 s on 32 vCPUs (AMD EPYC).", "RPBE single point, with a search for lower electronic states, in the DFT code, 6 runs (260 to 432 atoms): 20 to 99 s each on one H100.", "RPBE single point, with a search for lower electronic states, in the DFT code (260 atoms): 518 s on 32 vCPUs (Intel Xeon).", "r²SCAN relaxation, in which at least one calculation stopped for want of memory: 2,984 s on 16 vCPUs (Intel Xeon).", "r²SCAN relaxation, 6 runs (260 to 432 atoms): 30 to 105 s each on one H100.", "r²SCAN single point, with a search for lower electronic states, in the DFT code, 5 runs (260 to 432 atoms): 45 to 241 s each on one H100.", "rev-vdW-DF2 stresses of the perfect crystal, for its lattice, in the DFT code (3 atoms): 36 s on 16 vCPUs (Intel Xeon).", "rev-vdW-DF2 single point, with a search for lower electronic states, in the DFT code, 2 runs (81 atoms): 112 to 207 s each on 8 vCPUs (AMD EPYC, Intel Xeon).", "rev-vdW-DF2 single point, with a search for lower electronic states, in the DFT code, 2 runs (432 atoms): 21 to 34 s each on one H100."]}